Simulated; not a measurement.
{"formula": "YbMnIrGe2", "space_group": "I-4m2", "property": "orbital make-up of the electronic states", "method": {"name": "r²SCAN, with Löwdin's projections of the states", "program": "our DFT code", "known_error": "In our tests on 61 crystals, our DFT code and VASP agreed within 0.05 eV on a centre and 1 point on a share nine times in ten, but another choice of orbitals often changes a share by 10 to 60% of itself, and typically moves a centre by 0.1 eV, or by 0.3 for an early metal's d and 0.7 for a metal's p."}, "notes": ["Our DFT code projects the states on free atoms' orbitals, made orthogonal by Löwdin's method, and our own script averages over energy, so counts and shares are approximate.", "A shell's centre is the mean energy of the middle 80% of its filled states, over all its element's atoms, and its marks are the means around their 10% and 90% points. Its count includes its share of the bonds, so a formally empty shell has one too.", "Energies are from the Fermi level, and states are counted down to −12 eV, or −17 for Yb 5d, Ge 4s and Ge 4p. A shell may have gaps between its marks, so its centre is a mean and needn't be a level. Weight in a distant band can pull a mark far out, and the centre too.", "Densities of states are of both spins, and are converged to about 5%, except beside narrow peaks and in dips. Those at the Fermi level are averaged over about 0.1 eV, so beside a steep edge they take in its tail.", "The rest of the states lies in shells that aren't named, such as most elements' outer s, or in no orbital, as between the atoms. Most metals' empty p shells aren't projected on, so their neighbours' counts and shares take in part of that weight.", "The d shell of Yb is wide enough to take in part of the neighbours' states, so its weight in the filled states and at the Fermi level can be too high.", "These states are calculated without spin–orbit coupling, which would split Ir 5d and Yb 4f.", "The remaining notes are on the crystal's structure and ground state.", "r²SCAN binds trivalent Yb too weakly, by about 0.6 eV for each Yb atom beyond its usual error, and divalent YbCl₂ by 0.4, in our tests against measurement. It also puts Yb's filled 4f levels too high, which narrows the gap of a compound of divalent Yb or closes it.", "r²SCAN can give a metal moments that are too large, or that the real one lacks, and can choose the wrong order."], "caution": "The crystal's structure or ground state is in some doubt; see the notes after the results.", "structure": {"cell": {"a": 4.019, "c": 10.83}, "sites": [["Yb", "2a", 0, 0, 0], ["Mn", "2c", 0, 0.5, 0.25], ["Ir", "2d", 0, 0.5, 0.75], ["Ge", "4e", 0, 0, 0.3844]], "relaxed_in": "r²SCAN", "starting_structure": "a calculated one from the Open Quantum Materials Database"}, "values": {"filled_shells": {"Yb 5d": {"electrons_per_atom": 2.0, "centre_eV": -4.11, "lower_mark_eV": -10.2, "upper_mark_eV": -0.5}, "Yb 4f": {"electrons_per_atom": 13.7, "centre_eV": -0.37, "lower_mark_eV": -0.6, "upper_mark_eV": -0.2}, "Mn 3d": {"electrons_per_atom": 5.6, "centre_eV": -2.87, "lower_mark_eV": -4.7, "upper_mark_eV": -1.0}, "Ir 5d": {"electrons_per_atom": 8.1, "centre_eV": -3.08, "lower_mark_eV": -5.2, "upper_mark_eV": -1.1}, "Ge 4s": {"electrons_per_atom": 1.3, "centre_eV": -9.56, "lower_mark_eV": -11.1, "upper_mark_eV": -4.6}, "Ge 4p": {"electrons_per_atom": 3.0, "centre_eV": -3.69, "lower_mark_eV": -6.5, "upper_mark_eV": -1.0}}, "states_at_the_fermi_level_per_eV_per_atom": 0.86, "mean_states_per_eV_per_atom_in_ranges_from_the_fermi_level": {"−1.5 to 0 eV": 2.35, "−0.3 to 0 eV": 3.59, "0 to 0.3 eV": 0.42, "0 to 1.5 eV": 0.45}, "shares_at_the_fermi_level_percent": {"Yb 4f": 55, "Mn 3d": 11, "Ir 5d": 11, "Ge 4p": 11, "Yb 5d": 8, "Ge 4s": 1, "the rest": 3}, "states_at_the_fermi_level_per_eV_per_atom_of_its_element": {"Yb 5d": 0.36, "Yb 4f": 2.38, "Mn 3d": 0.47, "Ir 5d": 0.47, "Ge 4s": 0.022, "Ge 4p": 0.23}}, "ground_state": {"method": "r²SCAN", "program": "our DFT code", "energy_above_hull_meV_per_atom": 0, "magnetic_order": "ferrimagnetic"}, "notes_on_the_results": {"notes": ["Within 1.5 eV of the Fermi level the density of states, per eV and atom and averaged over about 0.1 eV, is highest (7.33) at −0.30 eV. It stays above half of that from −0.58 to −0.18 eV. Within 1.5 eV of the Fermi level it is lowest (0.27) at +0.30 eV.", "The remaining notes are on the crystal's structure and ground state.", "In its magnetic order, a distortion shifts atoms by up to 0.01 Å, which is averaged out in the structure that is given.", "Spin–orbit coupling takes the ground state's density of states at the Fermi level from 0.86 to 1.87 per eV per atom. So large a change may come from a sharp peak, and is then unreliable."]}, "run_times": {"this_property": ["Our DFT code, r²SCAN single point with density of states (10 atoms, 500 k-points, 2,601-point k-mesh for the density of states, spin-polarised): 9.0 min on 16 vCPUs (Intel Xeon)."]}}